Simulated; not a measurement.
{"formula": "Tl2Nb3Br9", "space_group": "C2/m", "property": "Bader charges", "method": {"name": "r²SCAN+rVV10, with Bader's analysis of the density", "program": "our DFT code", "known_error": "In our tests on over 100 crystals, our DFT code's and VASP's mean charges of an element differed by 0.01 e in the median, and by about 0.3 e at most, in perchlorates, where our DFT code's match a calculation with all the electrons."}, "notes": ["Sites are numbered by element in the order of the structure's list, and are given only where an element's atoms differ by 0.05 e or more.", "A Bader charge is not an oxidation state: in a salt it's usually smaller, and in an alloy it also counts how the atoms share the space.", "Our own script averages the atoms' charges, and gives any maximum of the density on a bond between two like atoms of a non-metal or metalloid to those atoms.", "The values leave out spin–orbit coupling."], "caution": "The crystal's structure or ground state is in some doubt; see the notes after the results.", "structure": {"cell": {"a": 11.175, "b": 16.192, "c": 10, "beta": 117.56}, "sites": [["Tl", "8j", 0.097, 0.1541, 0.3353], ["Nb", "4i", 0.3978, 0, 0.1311], ["Nb", "8j", 0.1304, 0.4092, 0.1392], ["Br", "4g", 0, 0.2767, 0], ["Br", "4i", 0.1752, 0, 0.6578], ["Br", "4i", 0.258, 0, 0.3016], ["Br", "8j", 0.0356, 0.3881, 0.3299], ["Br", "8j", 0.1936, 0.2161, 0.6736], ["Br", "8j", 0.2167, 0.1126, 0.9906]], "relaxed_in": "r²SCAN+rVV10", "starting_structure": "a measured one from the Crystallography Open Database"}, "values": {"mean_charges_e": {"Tl": 0.7, "Nb": 1.23, "Br": -0.57}, "charges_of_unlike_sites_e": {"Nb1": 1.27, "Nb2": 1.21, "Br1": -0.54, "Br2": -0.57, "Br3": -0.63, "Br4": -0.52, "Br5": -0.62, "Br6": -0.53}, "mean_basin_volumes_Å3": {"Tl": 31.9, "Nb": 14.8, "Br": 32.2}}, "ground_state": {"method": "r²SCAN+rVV10", "program": "our DFT code", "energy_above_hull_meV_per_atom": 0, "magnetic_order": "none"}, "notes_on_the_results": {"notes": ["The remaining notes are on the crystal's structure and ground state.", "At its size, the gap in r²SCAN+rVV10 is typically 20 to 40% too narrow, by our tests, and can be under half the real one."]}, "run_times": {"this_property": ["Our DFT code, r²SCAN+rVV10 single point with Bader charges (28 atoms, 45 k-points): 26 s on 16 vCPUs (AMD EPYC)."]}}